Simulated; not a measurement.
{"formula": "Ca2AuGa5", "space_group": "Cmcm", "property": "plasma frequency and Fermi velocity", "method": {"name": "r²SCAN", "program": "The DFT code and BoltzTraP2 26.3.1", "known_error": "In our tests on 28 metals, its plasma frequencies missed the measured ones by 13% in the median and were mostly too high, most of all in the magnets Fe and FeSn, at 1.7 and 2.6 times the measured."}, "notes": ["BoltzTraP2 interpolated the bands from 2024 irreducible k-points. The sums over the Fermi surface are at 300 K, without spin–orbit coupling. The plasma frequency is Drude's, unscreened. All electrons are taken to have one mean free path λ, which isn't calculated. Correlations that make electrons heavier are left out."], "structure": {"cell": {"a": 4.256, "b": 16.736, "c": 9.138}, "sites": [["Ca", "4a", 0, 0, 0], ["Ca", "4c", 0, 0.1956, 0.25], ["Au", "4c", 0, 0.5538, 0.25], ["Ga", "4c", 0, 0.4033, 0.25], ["Ga", "8f", 0, 0.1921, 0.6069], ["Ga", "8f", 0, 0.3525, 0.5253]], "relaxed_in": "r²SCAN", "starting_structure": "a calculated one from the Alexandria database"}, "values": {"plasma_frequency_eV": 3.83, "rms_fermi_velocity_1e5_m_per_s": 5.89, "resistivity_times_mean_free_path_1e-16_ohm_m2": 21.1, "lowest_plasma_frequency_eV": 2.9, "highest_plasma_frequency_eV": 4.62, "resistivity_times_mean_free_path_along_best_axis_1e-16_ohm_m2": 14.5, "resistivity_times_mean_free_path_along_worst_axis_1e-16_ohm_m2": 35.4}, "ground_state": {"method": "r²SCAN", "program": "dft", "energy_above_hull_meV_per_atom": 29, "magnetic_order": "none"}, "notes_on_the_results": {"notes": ["The plasma frequency is 4.62 eV along a, 3.78 along c and 2.90 along b, with a root mean square of 3.83. On their own k-mesh, these sums have 0.33 states per eV and atom at the Fermi level.", "The resistivity times λ is 14.5 × 10⁻¹⁶ Ω m² along a, 22.1 along c and 35.4 along b, with a harmonic mean of 21.1."]}, "run_times": {"this_property": ["r²SCAN single point with band energies, 10 runs (16 atoms, 160 k-points): from 13 s (bands at 64 k-points) to 59 s (bands at 833 k-points) on 16 vCPUs (AMD EPYC), summing to 5.6 min.", "BoltzTraP2, band interpolation and Boltzmann transport, 5 runs (16 atoms): from 3 s (7 bands, 64 irreducible k-points) to 22 s (9 bands, 2,024 irreducible k-points) on 4 vCPUs (Intel Xeon), summing to 49 s.", "Together these used 93 vCPU-minutes."]}}